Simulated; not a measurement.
{"title": "HF splitting its H–F bond over In and PH, with NH₃ as the proton's relay, on InP(100)-(2×2), ending in P dimers with one H each", "sort": "an etchant's dissociation", "process": "chemical etching, by neutral molecules or atoms in a vacuum, with no ions, light or solvent", "equation": "*In + *PH + HF(g) + NH₃(g) → *In–F + *PH–H + NH₃(g)", "notation": "A star marks an atom that is bound to the rest of the solid, a dot a dangling bond, and (g) one molecule or atom in the gas.", "surface": "InP(100)-(2×2), ending in P dimers with one H each.", "molecules": ["HF, hydrogen fluoride", "NH₃, ammonia"], "series": [{"series": "A molecule parts over two of the surface's atoms (the etchant: HF; the surface: InP(100)-(2×2), ending in P dimers with one H each; the atoms to which its halves are drawn: In and PH)", "what_changes": "the proton's relay", "here": "NH₃"}], "method": {"slab": "The slab was cut from the bulk crystal, with 9 atomic layers and a back of P dimers with one H each, which fills its bands. The lowest 4 layers and their H are held. For this record DFT relaxed all but the 36 held atoms of the slab's 80 (In₃₂P₄₀H₈), in a periodic cell of 11.77 by 11.77 Å at 90° (1.39 nm²) that is 30 Å high.", "dft": "Plane-wave PAW DFT, with a cutoff of 570 eV (around which the plane waves fade out), a 2×2 mesh of k-points shifted from Γ by 0.5 and 0.5 of a step, Gaussian smearing of 0.01 eV and a dipole correction. Each gas is one molecule in a box, at the same cutoff. Structures were converged on r²SCAN+rVV10's own forces, to 0.03 eV/Å unless a doubt says otherwise, by our optimiser, in which a learned potential only chooses the next point. Each energy is then a single point with a search for lower electronic states, magnetic ones included. The values in HSE06-D3(BJ), rev-vdW-DF2, RPBE and ωB97M-V are such single points on r²SCAN+rVV10's structures, and not those methods' own minima or saddles. RPBE has no dispersion term, so can put a state that dispersion binds, as it does a large adsorbed molecule, far too high.", "search": "Paths were searched with the potential PET-MAD (PET-MAD-S 1.6, learned from r²SCAN without spin), with D3(BJ) added. From 2 choices of reacting atoms it relaxed 154 poses with the bonds half made, tried to climb from 4 of them to saddles, and drove the bonds from 16 other starts, and found 16 paths, repeats included. The choices were of these sorts: over two bonded atoms; over two atoms that aren't bonded. 5 of the lowest paths were then tried in DFT. The record gives one that runs downhill from the gas if there is one, and otherwise the lowest, preferring those without side reactions. Each saddle has a negative curvature in DFT, and was followed down on both sides. A lower path, or another reaction altogether, may exist. Any barrier between the gas and the path's start wasn't searched for in DFT. Beside those counts, a second search from 22 new starts, with another learned potential, offered DFT two further paths. The path that is given came from it. The lowest product was also sought by a second search, from new starts.", "zero_point_terms": "They are harmonic, from the vibrations of 14 atoms at and around the reacting bonds, with all the others held.", "warnings": "The optimiser's points go through the program's interface for dynamics, which can warn of a trajectory's energy whenever the search jumps to an unrelated structure. A real change of electronic state at a given structure shows against its single point, and is then listed as a doubt."}, "known_errors": ["This sort of step hasn't been checked against measurements. Where 17 saddles from the same search were set against experiments, mostly for small molecules on silicon and metals, r²SCAN+rVV10's energy from the gas was off by 0.38 eV on average (70% of their mean size), and too low in 16.", "In a random 44 steps with a whole barrier, a harder search from another seed moved that by a mean 0.04 eV (3%), and lowered no highest saddle by over 0.05 eV, but in two it found only a barrier 0.3 or 0.5 eV (5 or 48%) higher. Of eight with a partial or stray path, it lowered one by 1.05 eV (75% of those barriers' mean). Of 11 with no barrier, it gave a saddle in one. ", "Energies are electronic ones, extrapolated to no smearing, with no zero-point, thermal or entropy terms and no spin–orbit coupling. They hold for this slab and coverage, and the slab's size wasn't varied for this case."], "reacting_bonds": {"mechanism_searched": "The molecule's F goes to In. Its H goes to PH. The proton goes by way of NH₃, which takes it and gives up one of its own.", "site_and_mechanism": "over two bonded atoms", "bonds_to_form": ["In57–F81", "N83–H82", "P69–H84"], "bonds_to_break": ["F81–H82", "N83–H84"]}, "outcome": "One saddle was found on the path.", "values": [{"quantity": "barrier", "definition": "The energy of the saddle less that of the path's start.", "eV": {"r²SCAN+rVV10": 0.74, "HSE06-D3(BJ)": 0.94, "rev-vdW-DF2": 0.75, "RPBE": 0.84, "ωB97M-V": 0.96}, "agreement": "The slab's 4 methods with dispersion span 0.22 eV, or 30% of r²SCAN+rVV10's value.", "zero_point_term_to_add_eV": {"r²SCAN+rVV10": -0.09}}, {"quantity": "saddle's energy from the gas", "definition": "The energy of the saddle less that of the reactants apart. It's negative where the saddle lies below the gas's level.", "eV": {"r²SCAN+rVV10": -0.52, "HSE06-D3(BJ)": -0.21, "rev-vdW-DF2": -0.39, "RPBE": 0.21, "ωB97M-V": -0.16}, "agreement": "The slab's 4 methods with dispersion agree on the sign, and span 0.36 eV, or 69% of r²SCAN+rVV10's value. RPBE, without dispersion, has the opposite sign to r²SCAN+rVV10.", "zero_point_term_to_add_eV": {"r²SCAN+rVV10": 0.05}}, {"quantity": "reverse barrier", "definition": "The energy of the saddle less that of the path's end.", "eV": {"r²SCAN+rVV10": 0.44, "HSE06-D3(BJ)": 0.44, "rev-vdW-DF2": 0.38, "RPBE": 0.41, "ωB97M-V": 0.71}, "agreement": "The slab's 4 methods with dispersion span 0.33 eV, or 75% of r²SCAN+rVV10's value.", "zero_point_term_to_add_eV": {"r²SCAN+rVV10": -0.01}}, {"quantity": "adsorption energy", "definition": "The energy of the path's start less that of the reactants apart. It's negative where the gas binds, before it reacts. Only places near the reacting sites were searched.", "eV": {"HSE06-D3(BJ)": -1.15, "rev-vdW-DF2": -1.14, "RPBE": -0.62, "ωB97M-V": -1.12}, "zero_point_term_to_add_eV": {"r²SCAN+rVV10": 0.14}}, {"quantity": "reaction energy", "definition": "The energy of the products apart less that of the reactants apart. It's negative where the step releases energy. The surface after was relaxed from this path's end, and may not be in its lowest form.", "eV": {"r²SCAN+rVV10": -0.66, "HSE06-D3(BJ)": -0.35, "rev-vdW-DF2": -0.52, "RPBE": -0.26, "ωB97M-V": -0.58}, "agreement": "The slab's 4 methods with dispersion agree on the sign, and span 0.31 eV, or 47% of r²SCAN+rVV10's value. RPBE, without dispersion, has the same sign as r²SCAN+rVV10.", "zero_point_term_to_add_eV": {"r²SCAN+rVV10": 0.01}}, {"quantity": "reaction energy before anything leaves", "definition": "The energy of the path's end less that of the reactants apart.", "eV": {"r²SCAN+rVV10": -0.96, "HSE06-D3(BJ)": -0.65, "rev-vdW-DF2": -0.77, "RPBE": -0.19, "ωB97M-V": -0.86}, "agreement": "The slab's 4 methods with dispersion agree on the sign, and span 0.31 eV, or 32% of r²SCAN+rVV10's value. RPBE, without dispersion, has the same sign as r²SCAN+rVV10.", "zero_point_term_to_add_eV": {"r²SCAN+rVV10": 0.06}}, {"quantity": "desorption energy of what leaves", "definition": "The energy of the products apart less that of the path's end. It includes the surface's relaxation afterwards, and no barrier to it was searched for.", "eV": {"r²SCAN+rVV10": 0.3, "HSE06-D3(BJ)": 0.3, "rev-vdW-DF2": 0.25, "RPBE": -0.07, "ωB97M-V": 0.29}, "agreement": "The slab's 4 methods with dispersion agree on the sign, and span 0.05 eV, or 17% of r²SCAN+rVV10's value. RPBE, without dispersion, has the opposite sign to r²SCAN+rVV10.", "zero_point_term_to_add_eV": {"r²SCAN+rVV10": -0.05}}], "rate_constants": {"about": "log₁₀ of rates in s⁻¹ over one saddle at one site, by harmonic transition-state theory. Each takes its method's energies, and r²SCAN+rVV10's quantum vibrations of the atoms that the zero-point terms cover, with those under 50 cm⁻¹ raised to that. The spread is that of the methods with dispersion. It isn't the whole error, since tunnelling, other paths, anharmonic motion and the other atoms' entropy are left out. None is given where a barrier is too low for the theory, or from a molecule that the method binds by under 3kT. They haven't been checked against measurements, and aren't rates of growth or etching.", "tables": [{"of": "From the path's start over the saddle. The molecule can desorb instead, so this doesn't rank gases by how readily they react.", "rates": [{"celsius": 25, "log10_per_second": {"r²SCAN+rVV10": 1.0, "HSE06-D3(BJ)": -2.4, "rev-vdW-DF2": 0.9, "RPBE": -0.7, "ωB97M-V": -2.7}, "spread_in_decades": 3.7}, {"celsius": 250, "log10_per_second": {"r²SCAN+rVV10": 5.8, "HSE06-D3(BJ)": 3.9, "rev-vdW-DF2": 5.8, "RPBE": 4.9, "ωB97M-V": 3.7}, "spread_in_decades": 2.1}, {"celsius": 600, "log10_per_second": {"r²SCAN+rVV10": 8.4, "HSE06-D3(BJ)": 7.3, "rev-vdW-DF2": 8.4, "RPBE": 7.9, "ωB97M-V": 7.2}, "spread_in_decades": 1.2}]}, {"of": "Backwards from the path's end over the saddle. The molecule can desorb instead, so this doesn't rank gases by how readily they react.", "rates": [{"celsius": 25, "log10_per_second": {"r²SCAN+rVV10": 4.6, "HSE06-D3(BJ)": 4.4, "rev-vdW-DF2": 5.5, "RPBE": null, "ωB97M-V": 0.0}, "spread_in_decades": 5.5}, {"celsius": 250, "log10_per_second": {"r²SCAN+rVV10": 7.5, "HSE06-D3(BJ)": 7.4, "rev-vdW-DF2": 8.0, "RPBE": null, "ωB97M-V": 4.8}, "spread_in_decades": 3.2}, {"celsius": 600, "log10_per_second": {"r²SCAN+rVV10": 9.0, "HSE06-D3(BJ)": 8.9, "rev-vdW-DF2": null, "RPBE": null, "ωB97M-V": 7.4}}]}]}, "notes": ["A separate search over sites and conformers found no product of this equation alone that lies more than 0.05 eV below this path's."], "states": {"about": "All of these are r²SCAN+rVV10's, unless a key names another method. An atom's number is its place in the cell, and a bonded neighbour is any atom within about 1.3 times the sum of the covalent radii, which at a saddle can be a mere contact. Energies count from the surface before the step, with any arriving gas far away. An imaginary wavenumber is from DFT's curvature along a direction that the optimiser's model gave, so its size is a lower limit. Stiff vibrations are the harmonic ones above 1300 cm⁻¹, of the atoms around the reacting bonds alone. Bader's charges are left out where their basins were doubtful, and on a slab with covalent bonds between like atoms, where their signs can mislead. Löwdin's are on another scale, and are too positive by the electrons that their orbitals miss, as their mean shows. A slab's gap and edges are those of the whole thin slab at its k-points, surface states and underside included, so they aren't the material's own. Those points omit Γ, so they can overstate even the slab's gap, and serve only to compare states. Where a molecule has no bound empty level, its LUMO is a state of its box. The dipole is the whole cell's, and is positive where its positive end is on top.", "in_order": [{"state": "the surface before the step", "is": "a minimum", "stiff_vibrations_per_cm": [2395], "bonded_neighbours_Å": {"In57": "P54 2.54, P70 2.57, P49 2.61, P69 2.64", "P69": "H79 1.42, P66 2.24, In64 2.64, In57 2.64"}, "loewdin_charges_e": {"In57": 0.3, "P69": 0.06, "mean of all atoms": 0.03}, "gap_eV": {"r²SCAN+rVV10": 1.31, "HSE06-D3(BJ)": 1.73}, "band_edges_from_the_vacuum_eV": {"r²SCAN+rVV10": {"highest_filled": -5.02, "lowest_empty": -3.7}, "HSE06-D3(BJ)": {"highest_filled": -5.25, "lowest_empty": -3.52}}, "dipole_e_Å": 0.02}, {"state": "the first arriving gas", "is": "a molecule of HF", "lengths_Å": {"F81–H82": 0.92}, "stiff_vibrations_per_cm": [4095], "bonded_neighbours_Å": {"F81": "H82 0.92", "H82": "F81 0.92"}, "loewdin_charges_e": {"F81": -0.46, "H82": 0.53, "mean of all atoms": 0.04}, "homo_lumo_gap_eV": {"r²SCAN+rVV10": 9.73, "HSE06-D3(BJ)": 10.74}}, {"state": "the second arriving gas", "is": "a molecule of NH₃", "lengths_Å": {"N83–H84": 1.01}, "stiff_vibrations_per_cm": [1670, 1671, 3475, 3592, 3594], "bonded_neighbours_Å": {"N83": "H86 1.01, H84 1.01, H85 1.01", "H84": "N83 1.01"}, "loewdin_charges_e": {"N83": -0.82, "H84": 0.33, "mean of all atoms": 0.04}, "homo_lumo_gap_eV": {"r²SCAN+rVV10": 6.23, "HSE06-D3(BJ)": 6.76}}, {"state": "the path's start", "is": "a minimum", "lengths_Å": {"In57–F81": 2.62, "N83–H82": 1.41, "P69–H84": 3.9, "F81–H82": 1.05, "N83–H84": 1.01}, "bonded_neighbours_Å": {"In57": "P70 2.58, P49 2.59, P54 2.60, P69 2.64", "P69": "H79 1.42, P66 2.23, In57 2.64, In64 2.64", "F81": "H82 1.05", "H82": "F81 1.05", "N83": "H86 1.01, H84 1.01, H85 1.02", "H84": "N83 1.01"}, "loewdin_charges_e": {"In57": 0.38, "P69": 0.07, "F81": -0.5, "H82": 0.41, "N83": -0.68, "H84": 0.35, "mean of all atoms": 0.03}, "gap_eV": {"r²SCAN+rVV10": 1.33, "HSE06-D3(BJ)": 1.74}, "dipole_e_Å": 0.71}, {"state": "the saddle", "is": "a saddle", "energy_eV": -0.52, "lengths_Å": {"In57–F81": 2.13, "N83–H82": 1.02, "P69–H84": 1.75, "F81–H82": 2.18, "N83–H84": 1.29}, "angles_deg": {"H82–F81–In57": 99, "F81–H82–N83": 121, "H84–N83–H82": 102, "N83–H84–P69": 165}, "imaginary_wavenumber_per_cm": 751, "stiff_vibrations_per_cm": [1360, 1390, 1619, 1663, 2371, 3309, 3477, 3578], "bonded_neighbours_Å": {"In57": "F81 2.13, P54 2.51, P49 2.54, P70 2.59", "P69": "H79 1.42, H84 1.75, P66 2.21, In64 2.72", "F81": "In57 2.13, In64 2.47", "H82": "N83 1.02", "N83": "H86 1.01, H82 1.02, H85 1.02, H84 1.29", "H84": "N83 1.29, P69 1.75"}, "loewdin_charges_e": {"In57": 0.53, "P69": 0.01, "F81": -0.56, "H82": 0.36, "N83": -0.61, "H84": 0.2, "mean of all atoms": 0.03}, "gap_eV": {"r²SCAN+rVV10": 1.33, "HSE06-D3(BJ)": 1.75}, "dipole_e_Å": 0.56, "other_bonds_since_the_reactants": "In64–F81 formed, and In57–P69 parted"}, {"state": "the path's end", "is": "a minimum", "energy_eV": -0.96, "lengths_Å": {"In57–F81": 2.16, "N83–H82": 1.01, "P69–H84": 1.42, "F81–H82": 2.1, "N83–H84": 3.11}, "stiff_vibrations_per_cm": [1648, 1667, 2383, 2399, 3446, 3572, 3574], "bonded_neighbours_Å": {"In57": "F81 2.16, P54 2.52, P49 2.54, P70 2.58", "P69": "H79 1.42, H84 1.42, P66 2.21, In64 2.96", "F81": "In57 2.16, In64 2.24", "H82": "N83 1.01", "N83": "H86 1.01, H82 1.01, H85 1.01", "H84": "P69 1.42"}, "loewdin_charges_e": {"In57": 0.53, "P69": 0.25, "F81": -0.53, "H82": 0.3, "N83": -0.8, "H84": 0.05, "mean of all atoms": 0.03}, "gap_eV": {"r²SCAN+rVV10": 1.34, "HSE06-D3(BJ)": 1.76}, "dipole_e_Å": -0.03, "other_bonds_since_the_reactants": "In64–F81 formed, and In57–P69 parted"}, {"state": "the surface after the step", "is": "a minimum", "lengths_Å": {"In57–F81": 2.16, "P69–H84": 1.42}, "stiff_vibrations_per_cm": [2373, 2388], "bonded_neighbours_Å": {"In57": "F81 2.16, P54 2.52, P49 2.55, P70 2.58", "P69": "H79 1.42, H84 1.42, P66 2.21, In64 3.00", "F81": "In57 2.16, In64 2.23", "H84": "P69 1.42"}, "loewdin_charges_e": {"In57": 0.56, "P69": 0.23, "F81": -0.53, "H84": 0.04, "mean of all atoms": 0.03}, "gap_eV": {"r²SCAN+rVV10": 1.34, "HSE06-D3(BJ)": 1.76}, "band_edges_from_the_vacuum_eV": {"r²SCAN+rVV10": {"highest_filled": -4.94, "lowest_empty": -3.6}, "HSE06-D3(BJ)": {"highest_filled": -5.17, "lowest_empty": -3.42}}, "dipole_e_Å": 0.08, "other_bonds_since_the_reactants": "In64–F81 formed, and In57–P69 parted"}, {"state": "the leaving gas", "is": "a molecule of NH₃", "lengths_Å": {"N83–H82": 1.01}, "stiff_vibrations_per_cm": [1669, 1669, 3474, 3591, 3592], "bonded_neighbours_Å": {"H82": "N83 1.01", "N83": "H82 1.01, H86 1.01, H85 1.01"}, "loewdin_charges_e": {"H82": 0.33, "N83": -0.82, "mean of all atoms": 0.04}, "homo_lumo_gap_eV": {"r²SCAN+rVV10": 6.23, "HSE06-D3(BJ)": 6.76}}]}, "structures": {"about": "Positions in Å of the reacting groups and the atoms that hold them, with the vacuum along +z. The minima and saddles are r²SCAN+rVV10's. The slab is periodic in its plane, so two bonded atoms may be printed a cell apart.", "the path's start": "P49 7.37 4.41 16.09; P54 4.47 7.30 15.66; In57 5.88 6.05 17.44; In64 2.68 3.02 17.37; P66 2.09 6.75 18.89; P69 3.64 5.18 18.55; P70 6.72 8.02 18.87; H79 3.93 4.81 19.89; F81 6.89 4.47 19.28; H82 6.76 4.93 20.21; N83 6.57 5.68 21.38; H84 5.69 5.50 21.85; H85 6.56 6.65 21.04; H86 7.31 5.59 22.07", "the saddle": "P49 7.51 4.36 15.97; P54 4.35 7.30 15.67; In57 5.99 6.05 17.10; In64 2.78 3.31 17.63; P66 1.51 7.15 19.03; P69 2.64 5.31 19.47; P70 6.69 7.88 18.79; H79 1.73 4.78 20.43; F81 4.97 4.40 17.97; H82 5.75 4.53 20.00; N83 5.42 5.24 20.64; H84 4.19 5.40 20.28; H85 5.94 6.10 20.46; H86 5.54 4.94 21.60", "the path's end": "P49 7.49 4.36 16.01; P54 4.35 7.33 15.66; In57 5.96 6.06 17.12; In64 2.79 3.19 17.50; P66 1.46 7.25 19.02; P69 2.59 5.40 19.45; P70 6.67 7.85 18.84; H79 1.99 5.06 20.70; F81 4.66 4.42 17.65; H82 5.88 3.80 19.25; N83 6.23 3.89 20.20; H84 3.82 5.86 19.98; H85 6.64 4.82 20.28; H86 6.96 3.21 20.34"}, "run_times": ["search for the step's paths with the learned potential PET-MAD and D3(BJ) (86 atoms): 2,613 s on 16 vCPUs (AMD EPYC).", "starts for a second search with the learned potential PET-MAD and D3(BJ) (86 atoms): 172 s on 8 vCPUs (AMD EPYC).", "searches for saddles and their ends with a learned potential, and not DFT (86 atoms): 66 s on one shared H100.", "single points on a second search's paths with the learned potential PET-MAD and D3(BJ) (86 atoms): 87 s on 4 vCPUs (AMD EPYC).", "r²SCAN+rVV10 relaxation, with the learned potential PET-MAD choosing the steps, 8 runs (80 to 86 atoms): 55 to 240 s each on 16 vCPUs (AMD EPYC, Intel Xeon, Intel Xeon 6975P-C).", "r²SCAN+rVV10 single point, with a search for lower electronic states, 11 runs (80 to 86 atoms): 148 to 468 s each on 16 vCPUs (AMD EPYC, Intel Xeon, Intel Xeon 6975P-C).", "r²SCAN+rVV10 relaxation of a molecule in the DFT code, with the learned potential PET-MAD choosing the steps, 4 runs (2 to 4 atoms): 11 to 26 s each on 8 vCPUs (AMD EPYC).", "r²SCAN+rVV10 single point of a molecule in the DFT code, with a search for lower electronic states, 4 runs (2 to 4 atoms): 17 to 24 s each on 8 vCPUs (AMD EPYC).", "r²SCAN+rVV10 search for saddles and their ends in the DFT code, with the learned potential PET-MAD choosing the steps (86 atoms): 2,044 s on 16 vCPUs (Intel Xeon).", "search for the lowest product with the learned potential PET-MAD and D3(BJ), 2 runs (82 to 86 atoms): 179 to 258 s each on 16 vCPUs (AMD EPYC, Intel Xeon).", "first guesses at the step's saddles with the learned potential PET-MAD and D3(BJ) (82 atoms): 205 s on 16 vCPUs (AMD EPYC).", "relaxations with a learned potential, and not DFT (82 atoms): 42 s on one shared H100.", "checks of the proposed structures with the learned potential PET-MAD and D3(BJ) (82 atoms): 12 s on 8 vCPUs (Intel Xeon).", "rev-vdW-DF2 single point of a molecule in the DFT code, with a search for lower electronic states, 3 runs (2 to 4 atoms): 9 to 15 s each on 8 vCPUs (AMD EPYC).", "RPBE single point of a molecule in the DFT code, with a search for lower electronic states, 3 runs (2 to 4 atoms): 6 to 8 s each on 8 vCPUs (AMD EPYC).", "HSE06-D3(BJ) single point of a molecule in the DFT code, with a search for lower electronic states, 3 runs (2 to 4 atoms): 10 to 13 s each on 8 vCPUs (AMD EPYC).", "ωB97M-V single point of a molecule in the DFT code, with a search for lower electronic states, 3 runs (2 to 4 atoms): 30 to 43 s each on 8 vCPUs (AMD EPYC).", "rev-vdW-DF2 single point, with a search for lower electronic states (80 atoms): 251 s on 16 vCPUs (Intel Xeon).", "RPBE single point, with a search for lower electronic states (80 atoms): 85 s on 16 vCPUs (AMD EPYC).", "HSE06-D3(BJ) single point, with a search for lower electronic states (80 atoms): 29 s on one H100.", "ωB97M-V single point, with a search for lower electronic states (80 atoms): 85 s on one H100.", "rev-vdW-DF2 single points on 4 structures in the DFT code, with a search for lower electronic states (86 atoms): 1,039 s on 16 vCPUs (Intel Xeon).", "RPBE single points on 4 structures in the DFT code, with a search for lower electronic states (86 atoms): 505 s on 16 vCPUs (Intel Xeon 6975P-C).", "HSE06-D3(BJ) single points on 4 structures in the DFT code, with a search for lower electronic states (86 atoms): 102 s on one H100.", "ωB97M-V single points on 4 structures in the DFT code, with a search for lower electronic states (86 atoms): 343 s on one H100.", "r²SCAN+rVV10 force constants by finite differences in the DFT code, 5 runs (80 to 86 atoms): 917 to 3,500 s each on 16 vCPUs (AMD EPYC, Intel Xeon, Intel Xeon 6975P-C).", "r²SCAN+rVV10 force constants by finite differences in the DFT code, 3 runs (2 to 4 atoms): 25 to 72 s each on 8 vCPUs (AMD EPYC)."]}